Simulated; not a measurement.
{"material": "amorphous TiO₂", "defect": "Cr in place of Ti", "method": "These results are calculated by density functional theory, in the hybrid HSE06 unless a key names another functional. The film is modelled by 6 periodic cells, with no surface, which were chosen from 8 for a low energy and a wide gap. First the learned potential PET-MAD-S 1.6 quenched them from the melt at about 50 K/ps, with springs to keep hot anions from pairing. r²SCAN then aged each by keeping whichever of over 100 local disturbances lowered it, and r²SCAN+rVV10 relaxed it to zero stress. Plain r²SCAN then relaxed its atoms once more. Each site is a random Ti atom of a cell. The film only relaxes about the defect, and isn't melted or annealed with it, so an impurity that was there during growth may be bonded otherwise. Our plane-wave PAW DFT code relaxed each charge at fixed volume and spin, first in r²SCAN (500 eV) from distorted starts and from the neighbouring charges' structures, and then in HSE06 (450 eV) from the best of those, at Γ. Spin–orbit coupling and zero-point motion are left out. Charged cells have Kumagai and Oba's correction, and vertical levels that of Gake et al., both in our own code, with the film's dielectric constants from perturbation theory in r²SCAN, at Γ in one to three of its cells.", "known_error": "In our tests, mostly on vacancies, H and main-group guests in oxides and nitrides, a site's thermodynamic level in HSE06 moved by 0.05 eV in VASP at the same structures (root mean square), by 0.2 in a cell four times as large, and by 0.2 with 60% more starts, which moved a mean of six sites by 0.1. Most hardly moved, and a few by 1 eV or more. Those starts moved HSE06's vertical levels by 0.4 eV, and formation energies in both HSE06 and r²SCAN by 0.2, apart from two sites in Si₃N₄. Where we compared them, HSE06's gaps of such cells lay from about 1.5 eV under measured ones (SiO₂ and AlN) to about 1 over (Nb₂O₅), so whether a level near an edge is in a real film's gap isn't settled.", "check_against_measurements": "In HSE06, eleven vertical levels in amorphous oxides were 0.9 eV from measured absorption, photoemission and detrapping energies (root mean square), which misses our bar of 0.6, though an absorption also has the attraction that these leave out. The error in a change was 1.2 eV, against 2.1 for predicting none. HSE06's thermodynamic levels in two silicate glasses failed against redox potentials in melts: under 80% of pairs were in order, and changes were worse than predicting none. A melt compensates each charge and these cells don't, and the errors follow the defect's charge, by about 1 eV for each unit.", "definitions": "A level is the Fermi level at which two relaxed charges are equal in energy, whatever barrier lies between them. A vertical level keeps the atoms of its first charge, and has no attraction between electron and hole. Each method's edges are its own highest filled and lowest empty levels of the same cell with nothing added. They can be tail states, and they and the film's own traps can lie on the miscoordinated atoms that a fast quench leaves. U is the level at which a charge gains an electron less that at which it loses one. It is given only at sites where every carrier is on or beside the defect, and the spin on the Cr changes in both steps with no bond between anions made or broken, so its mean needn't be the difference of the mean levels. A carrier counts as spread if under about half of it lies in a sphere of 15 atoms' volume. So small a cell can't hold a shallow, hydrogen-like state. A state with no unpaired electron is spin-restricted. Each method has its own state of each charge, which is the lowest that it found, except that one with a spread carrier has to be 0.7 eV lower to count, and one with a carrier trapped elsewhere 0.5 eV. Charges that weren't tried can be lower, as the film itself can trap further carriers. A bond is any contact within 0.45 Å of the covalent radii's sum that no third atom bridges at over 80°. Formation energies have the Fermi level at the method's own valence edge, and exchange atoms with bcc Cr and ω-Ti. They leave out what the glass itself gained, where undoing the defect shows a gain. If the Cr held all the change, its formal valence would be the charge plus 4. An atom's spin or share is that in its Voronoi cell.", "charges_tried": ["+2", "+1", "0", "−1", "−2"], "site": "1 of 6", "place_angstrom": [3.77, 4.58, 4.9], "bonds_of_the_Ti_that_was_there_in_r2scan": "O at 1.78, O at 1.87, O at 1.91, O at 1.95, O at 2.22 Å", "the_host_cells_atoms_by_number_of_bonds_in_r2scan": {"O": {"2": 14, "3": 55, "4": 3}, "Ti": {"4": 1, "5": 11, "6": 22, "7": 2}}, "structure_before_relaxing_made_from_the_r2scan_host": {"lattice_angstrom": [[10.664, 0.099, 0.021], [0.099, 10.546, 0.112], [0.021, 0.118, 11.075]], "positions_angstrom": {"O1": [8.8, 3.4, 10.56], "O2": [9.72, 7.33, 10.16], "O3": [4.75, 6.49, 8.78], "O4": [3.1, 1.81, 10.62], "O5": [5.94, 9.86, 2.09], "O6": [5.13, 2.06, 8.07], "O7": [6.82, 10.5, 8.27], "O8": [3.29, 4.92, 2.75], "O9": [7.16, 10.32, 5.16], "O10": [10.29, 5.09, 1.02], "O11": [1.79, 2.48, 8.04], "O12": [2.86, 7.14, 7.31], "O13": [4.77, 0.85, 5.67], "O14": [10.26, 10.37, 5.11], "O15": [7.7, 7.9, 4.35], "O16": [4.46, 7.49, 2.28], "O17": [3.17, 9.18, 0.49], "O18": [6.52, 1.99, 11.0], "O19": [8.03, 10.03, 11.21], "O20": [10.56, 7.24, 7.83], "O21": [1.97, 7.42, 9.89], "O22": [2.68, 9.36, 2.98], "O23": [3.44, 0.05, 8.22], "O24": [3.84, 6.53, 4.94], "O25": [1.55, 10.35, 9.68], "O26": [4.18, 1.03, 3.21], "O27": [5.15, 9.0, 4.48], "O28": [8.65, 10.0, 3.05], "O29": [1.54, 6.83, 1.8], "O30": [9.84, 3.79, 7.91], "O31": [1.67, 1.27, 3.7], "O32": [7.6, 3.96, 4.65], "O33": [9.68, 2.14, 3.57], "O34": [9.09, 7.87, 1.73], "O35": [2.23, 4.7, 11.14], "O36": [9.08, 6.11, 3.54], "O37": [8.79, 5.57, 6.03], "O38": [9.51, 9.46, 8.94], "O39": [1.17, 9.17, 7.6], "O40": [0.3, 9.16, 2.86], "O41": [4.83, 3.27, 4.34], "O42": [8.1, 3.45, 1.87], "O43": [4.47, 4.78, 6.66], "O44": [0.3, 9.07, 0.34], "O45": [8.47, 1.62, 6.17], "O46": [6.2, 7.94, 11.08], "O47": [2.41, 3.32, 5.16], "O48": [3.74, 4.14, 9.2], "O49": [6.92, 1.63, 3.42], "O50": [5.19, 10.28, 10.47], "O51": [0.47, 2.68, 10.43], "O52": [5.61, 3.86, 1.54], "O53": [7.49, 5.64, 0.33], "O54": [6.21, 4.44, 9.73], "O55": [10.56, 7.53, 4.98], "O56": [2.18, 8.62, 5.2], "O57": [6.32, 6.72, 5.97], "O58": [9.71, 1.13, 1.04], "O59": [5.24, 8.75, 7.02], "O60": [1.5, 4.92, 8.7], "O61": [6.12, 5.5, 3.34], "O62": [4.41, 6.05, 11.19], "O63": [0.78, 4.79, 3.56], "O64": [0.85, 3.05, 1.94], "O65": [8.29, 8.88, 6.92], "O66": [8.31, 1.38, 9.09], "O67": [10.45, 3.67, 5.52], "O68": [1.2, 5.61, 6.14], "O69": [10.38, 1.09, 7.86], "O70": [7.39, 6.85, 8.74], "O71": [2.15, 0.57, 5.9], "O72": [7.06, 3.81, 7.34], "Ti73": [9.82, 2.92, 1.1], "Ti74": [3.1, 5.91, 9.79], "Ti75": [6.64, 3.42, 3.13], "Ti76": [5.33, 3.8, 8.12], "Ti77": [3.32, 10.65, 10.24], "Ti78": [4.73, 5.55, 1.94], "Ti79": [8.93, 7.76, 8.34], "Ti80": [7.44, 5.97, 4.61], "Ti81": [0.98, 4.05, 7.27], "Ti82": [3.41, 1.68, 4.71], "Ti83": [3.72, 8.1, 3.95], "Ti84": [9.38, 8.11, 3.58], "Ti85": [5.81, 10.7, 3.7], "Ti86": [1.64, 8.59, 1.57], "Ti87": [0.62, 2.85, 3.87], "Ti88": [0.65, 8.61, 9.5], "Ti89": [4.6, 6.89, 6.95], "Ti90": [1.29, 10.05, 4.34], "Ti91": [9.83, 2.5, 9.2], "Ti92": [6.24, 6.41, 10.04], "Ti93": [1.54, 0.41, 7.6], "Ti94": [1.39, 4.95, 1.73], "Ti95": [1.28, 7.54, 6.52], "Ti96": [9.12, 6.42, 0.58], "Ti97": [5.05, 0.29, 7.38], "Ti98": [10.35, 5.62, 4.93], "Ti99": [9.4, 9.91, 1.3], "Ti100": [5.06, 8.83, 0.93], "Ti101": [8.68, 0.77, 4.37], "Ti102": [2.23, 3.2, 9.84], "Ti103": [8.46, 3.6, 6.33], "Ti104": [6.75, 8.65, 5.86], "Ti105": [7.0, 3.58, 0.18], "Ti106": [6.84, 0.49, 10.09], "Ti107": [8.76, 10.77, 7.73], "Cr108": [3.77, 4.58, 4.9]}}, "gap_in_hse06_ev": 4.27, "gap_in_r2scan_ev": 3.01, "levels": [{"charges": "+2/+1", "above_valence_edge_in_hse06_ev": 1.43, "below_conduction_edge_in_hse06_ev": 2.84, "above_valence_edge_in_r2scan_ev": 1.16}, {"charges": "+1/0", "above_valence_edge_in_hse06_ev": 1.71, "below_conduction_edge_in_hse06_ev": 2.56, "above_valence_edge_in_r2scan_ev": 1.25}, {"charges": "0/−1", "above_valence_edge_in_hse06_ev": 1.84, "below_conduction_edge_in_hse06_ev": 2.43, "above_valence_edge_in_r2scan_ev": 1.44}, {"charges": "−1/−2", "above_valence_edge_in_hse06_ev": 3.31, "below_conduction_edge_in_hse06_ev": 0.96, "above_valence_edge_in_r2scan_ev": 2.81}], "vertical_levels": [{"from_charge": "+2", "to_charge": "+1", "above_valence_edge_in_hse06_ev": 2.7, "below_conduction_edge_in_hse06_ev": 1.57}, {"from_charge": "+1", "to_charge": "+2", "above_valence_edge_in_hse06_ev": 0.1, "below_conduction_edge_in_hse06_ev": 4.17}, {"from_charge": "+1", "to_charge": "0", "above_valence_edge_in_hse06_ev": 2.94, "below_conduction_edge_in_hse06_ev": 1.33}, {"from_charge": "0", "to_charge": "+1", "above_valence_edge_in_hse06_ev": 0.46, "below_conduction_edge_in_hse06_ev": 3.81}, {"from_charge": "0", "to_charge": "−1", "above_valence_edge_in_hse06_ev": 3.8, "below_conduction_edge_in_hse06_ev": 0.47}, {"from_charge": "−1", "to_charge": "0", "above_valence_edge_in_hse06_ev": 0.5, "below_conduction_edge_in_hse06_ev": 3.77}, {"from_charge": "−2", "to_charge": "−1", "above_valence_edge_in_hse06_ev": 1.8, "below_conduction_edge_in_hse06_ev": 2.46}], "u_by_charge_in_hse06_ev": {"+1": 0.29, "0": 0.13, "−1": 1.46}, "states_in_hse06": [{"charge": "+2", "unpaired_electrons": 0, "lowest_of_the_charges_tried_at_fermi_levels": "below 1.43 eV", "formation_energy_in_r2scan_ev": 1.59, "correction_included_in_hse06_ev": 0.11, "bonds_of_the_added_Cr": "O at 1.57, O at 1.60, O at 1.65, O at 1.74 Å", "unpaired_electrons_tried_in_either_method": [0, 2], "starts": {"HSE06": 1, "r²SCAN": 11}, "largest_force_ev_per_angstrom": 0.013, "relaxed_positions_of_atoms_that_moved_over_0.15_angstrom": {"O3": [4.69, 6.64, 8.95], "O5": [5.81, 9.96, 2.1], "O6": [5.39, 1.92, 8.67], "O8": [3.24, 4.77, 2.36], "O9": [7.03, 10.4, 5.09], "O12": [3.06, 7.18, 6.96], "O13": [4.72, 1.31, 6.16], "O18": [6.64, 2.04, 11.11], "O24": [3.65, 6.01, 4.65], "O26": [4.11, 1.16, 3.63], "O27": [5.0, 9.09, 4.53], "O31": [1.56, 1.39, 3.93], "O41": [4.89, 3.7, 4.48], "O42": [8.25, 3.51, 1.8], "O43": [4.59, 4.82, 6.8], "O47": [2.6, 3.46, 5.58], "O56": [2.09, 8.52, 5.08], "O57": [6.15, 6.83, 5.91], "O59": [5.31, 8.93, 7.12], "O61": [6.29, 5.53, 3.27], "O70": [7.3, 6.97, 8.74], "O71": [2.19, 0.38, 5.96], "Ti73": [9.94, 2.89, 0.93], "Ti75": [6.9, 3.5, 3.02], "Ti76": [5.46, 3.64, 8.35], "Ti82": [3.23, 1.63, 5.12], "Ti87": [0.45, 2.83, 3.78], "Ti89": [4.77, 7.15, 7.22], "Ti93": [1.5, 0.3, 7.75], "Ti97": [5.09, 0.33, 7.59], "Cr108": [3.91, 4.58, 5.33]}}, {"charge": "+1", "unpaired_electrons": 1, "carriers": "on or beside the defect", "lowest_of_the_charges_tried_at_fermi_levels": "above 1.43 eV and below 1.71 eV", "formation_energy_in_r2scan_ev": 2.75, "correction_included_in_hse06_ev": 0.01, "bonds_of_the_added_Cr": "O at 1.57, O at 1.68, O at 1.76, O at 1.84 Å", "atoms_with_most_spin": [{"atom": "Cr108", "spin": 1.0}], "unpaired_electrons_tried_in_either_method": [1], "starts": {"HSE06": 2, "r²SCAN": 9}, "largest_force_ev_per_angstrom": 0.009, "relaxed_positions_of_atoms_that_moved_over_0.15_angstrom": {"O3": [4.7, 6.63, 8.93], "O5": [5.75, 10.0, 2.2], "O6": [5.17, 2.06, 8.25], "O8": [3.24, 4.79, 2.44], "O12": [2.98, 7.19, 7.09], "O13": [4.73, 0.99, 5.84], "O24": [3.68, 6.23, 4.7], "O26": [4.02, 1.26, 3.49], "O27": [4.99, 9.05, 4.55], "O31": [1.52, 1.36, 3.9], "O33": [9.52, 2.1, 3.55], "O41": [4.89, 3.66, 4.5], "O43": [4.56, 4.9, 6.82], "O47": [2.59, 3.41, 5.61], "O57": [6.21, 6.8, 5.9], "O60": [1.56, 4.84, 8.58], "O61": [6.28, 5.52, 3.25], "O70": [7.32, 6.99, 8.78], "O71": [2.13, 0.43, 5.95], "Ti73": [9.91, 2.91, 0.91], "Ti75": [6.86, 3.49, 3.0], "Ti81": [1.07, 3.97, 7.17], "Ti82": [3.18, 1.66, 5.03], "Ti85": [5.64, 10.87, 3.78], "Ti87": [0.42, 2.81, 3.76], "Ti89": [4.7, 7.03, 7.17], "Ti93": [1.5, 0.3, 7.73], "Cr108": [3.88, 4.64, 5.21]}}, {"charge": "0", "unpaired_electrons": 2, "carriers": "on or beside the defect", "lowest_of_the_charges_tried_at_fermi_levels": "above 1.71 eV and below 1.84 eV", "formation_energy_in_r2scan_ev": 4.0, "bonds_of_the_added_Cr": "O at 1.66, O at 1.83, O at 1.85, O at 1.98, O at 2.13 Å", "atoms_with_most_spin": [{"atom": "Cr108", "spin": 1.95}], "unpaired_electrons_tried_in_either_method": [0, 2], "starts": {"HSE06": 1, "r²SCAN": 12}, "largest_force_ev_per_angstrom": 0.031, "relaxed_positions_of_atoms_that_moved_over_0.15_angstrom": {"O5": [5.83, 9.95, 2.15], "O26": [4.1, 1.18, 3.35], "O41": [5.08, 3.64, 4.34], "O61": [6.31, 5.62, 3.2], "Ti82": [3.21, 1.61, 4.86], "Ti85": [5.71, 10.81, 3.75]}}, {"charge": "−1", "unpaired_electrons": 3, "carriers": "on or beside the defect", "lowest_of_the_charges_tried_at_fermi_levels": "above 1.84 eV and below 3.31 eV", "formation_energy_in_r2scan_ev": 5.43, "correction_included_in_hse06_ev": 0.02, "bonds_of_the_added_Cr": "O at 1.86, O at 1.99, O at 2.02, O at 2.03, O at 2.11, O at 2.14 Å", "atoms_with_most_spin": [{"atom": "Cr108", "spin": 2.81}], "other_minima": [{"uncorrected_energy_over_this_in_hse06_ev": 0.06, "unpaired_electrons": 3}, {"uncorrected_energy_over_this_in_hse06_ev": 0.16, "unpaired_electrons": 3}], "unpaired_electrons_tried_in_either_method": [1, 3], "starts": {"HSE06": 3, "r²SCAN": 12}, "largest_force_ev_per_angstrom": 0.036, "relaxed_positions_of_atoms_that_moved_over_0.15_angstrom": {"O3": [4.84, 6.4, 8.62], "O5": [6.01, 9.7, 1.99], "O6": [5.34, 2.02, 8.56], "O7": [6.91, 10.56, 8.38], "O8": [3.3, 4.89, 2.58], "O12": [2.83, 6.88, 7.52], "O13": [4.67, 1.26, 6.05], "O18": [6.61, 2.05, 11.12], "O20": [10.49, 7.26, 7.66], "O23": [3.41, 0.23, 8.3], "O24": [3.68, 6.5, 4.98], "O26": [4.28, 0.71, 3.42], "O33": [9.78, 2.08, 3.7], "O39": [1.29, 9.13, 7.69], "O41": [4.88, 3.02, 4.05], "O43": [4.58, 4.61, 6.49], "O46": [6.1, 7.94, 10.92], "O47": [2.52, 3.32, 4.83], "O48": [3.7, 4.17, 9.06], "O52": [5.76, 4.02, 1.55], "O59": [5.28, 9.1, 7.04], "O61": [5.82, 5.41, 3.64], "Ti74": [3.03, 6.03, 9.43], "Ti75": [6.51, 3.33, 3.22], "Ti76": [5.39, 3.7, 8.25], "Ti78": [4.7, 5.59, 1.73], "Ti85": [6.0, 10.55, 3.58], "Ti89": [4.55, 6.38, 6.73], "Ti105": [7.14, 3.63, 0.23], "Cr108": [4.02, 4.62, 4.46]}}, {"charge": "−2", "unpaired_electrons": 4, "carriers": "on or beside the defect", "lowest_of_the_charges_tried_at_fermi_levels": "above 3.31 eV", "formation_energy_in_r2scan_ev": 8.24, "correction_included_in_hse06_ev": 0.08, "bonds_of_the_added_Cr": "O at 1.97, O at 1.98, O at 2.09, O at 2.11, O at 2.47 Å", "atoms_with_most_spin": [{"atom": "Cr108", "spin": 3.64}], "other_minima": [{"uncorrected_energy_over_this_in_hse06_ev": 0.19, "unpaired_electrons": 2, "carriers": "some trapped elsewhere in the film"}], "unpaired_electrons_tried_in_either_method": [0, 2, 4], "starts": {"HSE06": 2, "r²SCAN": 16}, "largest_force_ev_per_angstrom": 0.026, "relaxed_positions_of_atoms_that_moved_over_0.15_angstrom": {"O1": [8.83, 3.48, 10.43], "O6": [5.43, 1.93, 8.64], "O7": [6.93, 10.47, 8.39], "O8": [3.18, 4.96, 2.4], "O12": [2.88, 6.82, 7.5], "O13": [4.69, 1.27, 6.11], "O18": [6.65, 2.04, 11.15], "O20": [10.47, 7.11, 7.54], "O26": [4.15, 0.83, 3.55], "O30": [9.93, 3.74, 7.78], "O32": [7.32, 3.95, 4.78], "O35": [2.12, 4.77, 10.94], "O39": [1.29, 9.04, 7.71], "O41": [4.41, 3.34, 4.29], "O42": [8.35, 3.46, 1.77], "O43": [4.77, 4.64, 6.85], "O47": [2.06, 3.08, 5.31], "O49": [6.68, 1.77, 3.36], "O59": [5.33, 9.08, 7.02], "O60": [1.59, 4.83, 8.48], "O68": [1.34, 5.52, 5.93], "O71": [2.15, 0.41, 5.91], "O72": [7.21, 3.69, 7.5], "Ti73": [9.89, 2.98, 0.94], "Ti74": [3.03, 5.98, 9.39], "Ti75": [6.01, 3.49, 3.49], "Ti76": [5.51, 3.66, 8.4], "Ti78": [4.68, 5.61, 1.78], "Ti81": [1.04, 3.85, 7.03], "Ti82": [3.37, 1.67, 4.92], "Ti89": [4.68, 6.36, 6.81], "Ti95": [1.39, 7.41, 6.59], "Ti97": [5.09, 0.29, 7.55], "Ti105": [7.14, 3.62, 0.4], "Cr108": [2.98, 4.75, 4.85]}}]}